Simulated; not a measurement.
{"material": "Ca4Rh3H12", "space_group": "Im-3m (229)", "method": "Plane-wave PAW DFT in our DFT code, on a perfect, fully ordered crystal, which may really be disordered, or stable only at another pressure or temperature. The main method, r²SCAN, relaxed it at 0 K within its space group, and searched its primitive cell for a lower electronic or magnetic state. Its Fermi surface is in r²SCAN, PBEsol, LAK (the meta-GGA of Lebeda, Aschebrock and Kümmel), HSE06 and r²SCAN with spin–orbit coupling, all from that structure and any moments, with no further search. Spin–orbit coupling is left out unless it's named. The interpolated bands were cut into sheets at a row of energies, for a thermal mean at 295 K, and Chambers's formula was summed over the electrons' semiclassical orbits on them, without magnetic breakdown. Except in any section on phonons, the scattering isn't calculated. Every state is assumed to have either the same mean free path λ or the same relaxation time, whose size then cancels from the weak-field Hall coefficient.", "definitions": "The Hall tensor R is that of E = (R B) × J, and is negative for electrons. Its mean is a third of its trace. The Hall density is 1/|eR|, from that mean, and counts the carriers only for a single round pocket. ρλ is the resistivity times an equal path, and its mean is that of the mean conductivity. The Hall mobility is the size of the mean R over the mean resistivity, so in an anisotropic metal it mixes directions. It's left out where the anisotropy is extreme, or puts it above the mobility for every choice of axes. The ballistic conductance is per area of the named plane. x lies along a, y in the plane of a and b, and z at right angles to both.", "tests": "Our tests, as shares of a Hall tensor's largest component (or of 0.5e-10 m³/C, if that is more), for assumed scattering: in the main method, finer meshes and sheets moved about 4,000 metals' tensors at 0 K by a median 0.3%, about one in 100 by over 10%, and the worst by 56%. Our own sum over the triangles stands in for the orbits where the usual sheets failed, where ρλ differs over tenfold between directions, or where the tensors at 0 and 295 K lie very far apart. In PBEsol, VASP with BoltzTraP2 repeated 131 cells of up to 8 atoms within a median 2.5% for equal paths and 5% for equal times, though a tenth were over about 20% off, and the worst 73%. The finer settings moved the mean transverse magnetoresistance at 100 T nm by a median 0.3% of itself and up to 20%, where it's over 0.001%. HSE06's k-mesh is twice as coarse as the others', and neither it nor the phonons' meshes were tested.", "lab_check": "Our Hall coefficients missed their lab check, which was fixed beforehand for equal paths. In 15 nonmagnetic compounds at room temperature, two of them silicides and none an aluminide, the main method's differed from the measured ones by a median 59%, with one sign wrong, and 5 of 14 elements' signs were wrong too. For equal times the compounds' differed by 57%, with no sign wrong. With the phonons' own scattering they differed by 39%, with no sign wrong, in the 14 that gave a value. Most of the measurements are of films or were read off figures, and three doubtful ones were left out. Other studies of three of our worst misses, which we looked for only afterwards, differ from those used by up to tenfold and lie nearer to ours, so these figures may overstate our errors up to twofold.", "doubts": ["Some of these results are doubtful; see the notes after them."], "with_the_phonons'_scattering": "Its phonons weren't calculated, so its stability is unchecked too.", "Hall_coefficient_at_295_K_for_assumed_scattering_1e-10_m3_C": {"r²SCAN": {"equal_mean_free_paths": -0.918, "equal_relaxation_times": 0.404}, "PBEsol": {"equal_mean_free_paths": -1.0, "equal_relaxation_times": 0.409}, "LAK": {"equal_mean_free_paths": -0.894, "equal_relaxation_times": 0.442}, "HSE06": {"equal_mean_free_paths": -0.495, "equal_relaxation_times": -0.403}, "r²SCAN with spin–orbit coupling": {"equal_mean_free_paths": -0.923, "equal_relaxation_times": 0.393}}, "its_mean_for_equal_paths": {"sign": "All 5 methods with a value have it negative, though they share that assumption.", "range_across_methods_1e-10_m3_C": 0.505, "as_percent_of_their_mean_size": 60.0, "equal_times_give_the_opposite_sign_in": ["r²SCAN", "PBEsol", "LAK", "r²SCAN with spin–orbit coupling"]}, "from_that_mean": {"HSE06": {"sign": "as of electrons", "Hall_density_1e22_per_cm3": 12.6, "Hall_density_per_atom": 1.27, "Hall_mobility_for_each_nm_of_path_cm2_V_s": 0.236}}, "by_band_in_r²SCAN_for_equal_paths": {"about": "The bands near the Fermi level, upwards in energy, but for those with next to no part. Two that a screw axis sticks together on a face of the zone count as one.", "bands": [{"percent_of_the_conductivity": 1.5, "part_of_the_mean_Hall_coefficient_1e-10_m3_C": 0.618}, {"percent_of_the_conductivity": 25.8, "part_of_the_mean_Hall_coefficient_1e-10_m3_C": 3.56}, {"percent_of_the_conductivity": 66.3, "part_of_the_mean_Hall_coefficient_1e-10_m3_C": -4.22}, {"percent_of_the_conductivity": 6.4, "part_of_the_mean_Hall_coefficient_1e-10_m3_C": -0.881}]}, "magnetoresistance": {"about": "The rise of the resistivity in a field, in % and to no finer than 0.001, for equal paths. It depends only on the field times the path. A mean is over fields and currents along x, y and z. These values have no lab check.", "transverse_mean": {"r²SCAN": {"100 T nm": 1.4, "1000 T nm": 30.0}, "PBEsol": {"100 T nm": 1.4, "1000 T nm": 30.0}, "LAK": {"100 T nm": 1.4, "1000 T nm": 30.0}, "HSE06": {"100 T nm": 1.6, "1000 T nm": 28.0}, "r²SCAN with spin–orbit coupling": {"100 T nm": 1.4, "1000 T nm": 30.0}}, "longitudinal_mean": {"r²SCAN": {"100 T nm": 0.14, "1000 T nm": 1.0}, "PBEsol": {"100 T nm": 0.12, "1000 T nm": 0.96}, "LAK": {"100 T nm": 0.15, "1000 T nm": 1.1}, "HSE06": {"100 T nm": 0.22, "1000 T nm": 1.5}, "r²SCAN with spin–orbit coupling": {"100 T nm": 0.13, "1000 T nm": 0.98}}}, "Fermi_surface": {"r²SCAN": {"rho_lambda_1e-16_ohm_m2": 18.6, "mean_speed_1e5_m_s": 8.6, "ballistic_conductance_1e15_S_m2": {"(001)": 0.326, "(110)": 0.401, "(111)": 0.446}}, "PBEsol": {"rho_lambda_1e-16_ohm_m2": 17.9, "mean_speed_1e5_m_s": 8.18, "ballistic_conductance_1e15_S_m2": {"(001)": 0.341, "(110)": 0.417, "(111)": 0.463}}, "LAK": {"rho_lambda_1e-16_ohm_m2": 18.9, "mean_speed_1e5_m_s": 8.48, "ballistic_conductance_1e15_S_m2": {"(001)": 0.321, "(110)": 0.395, "(111)": 0.439}}, "HSE06": {"rho_lambda_1e-16_ohm_m2": 20.9, "mean_speed_1e5_m_s": 9.63, "ballistic_conductance_1e15_S_m2": {"(001)": 0.29, "(110)": 0.356, "(111)": 0.394}}, "r²SCAN with spin–orbit coupling": {"rho_lambda_1e-16_ohm_m2": 18.6, "mean_speed_1e5_m_s": 8.57, "ballistic_conductance_1e15_S_m2": {"(001)": 0.326, "(110)": 0.4, "(111)": 0.445}}}, "at_0_K": {"Hall_coefficient_1e-10_m3_C": {"r²SCAN": {"equal_mean_free_paths": -0.923, "equal_relaxation_times": 0.417}}, "largest_change_of_a_component_with_finer_meshes_and_sheets_in_r²SCAN": {"equal_mean_free_paths": {"1e-10_m3_C": 0.004, "percent_of_the_largest_component": 0.5}, "equal_relaxation_times": {"1e-10_m3_C": 0.003, "percent_of_the_largest_component": 0.6}}}, "copper_calculated_likewise": {"Hall_coefficient_at_295_K_1e-10_m3_C": {"with_the_phonons'_scattering": {"r²SCAN": -0.399, "PBEsol": -0.389, "RPBE": -0.477}, "equal_mean_free_paths": {"r²SCAN": -0.357, "PBEsol": -0.358, "LAK": -0.35, "HSE06": -0.375}, "equal_relaxation_times": {"r²SCAN": -0.452, "PBEsol": -0.453, "LAK": -0.444, "HSE06": -0.472}}, "transverse_magnetoresistance_at_100_T_nm_percent": {"r²SCAN": 0.027, "PBEsol": 0.027, "LAK": 0.027, "HSE06": 0.028}}, "structure_in_r²SCAN": {"conventional_cell": {"lengths_A": [7.2588, 7.2588, 7.2588], "angles_deg": [90.0, 90.0, 90.0]}, "primitive_vectors_A": [[-3.6294, 3.6294, 3.6294], [3.6294, -3.6294, 3.6294], [3.6294, 3.6294, -3.6294]], "fractional_sites": [["Ca", 0.5, 0.5, 0.5], ["Ca", 0.0, 0.0, 0.5], ["Ca", 0.0, 0.5, 0.0], ["Ca", 0.5, 0.0, 0.0], ["Rh", 0.0, 0.5, 0.5], ["Rh", 0.5, 0.0, 0.5], ["Rh", 0.5, 0.5, 0.0], ["H", 0.5, 0.75, 0.25], ["H", 0.5, 0.25, 0.75], ["H", 0.25, 0.5, 0.75], ["H", 0.75, 0.5, 0.25], ["H", 0.75, 0.25, 0.5], ["H", 0.25, 0.75, 0.5], ["H", 0.0, 0.2667, 0.2667], ["H", 0.0, 0.7333, 0.7333], ["H", 0.2667, 0.0, 0.2667], ["H", 0.7333, 0.0, 0.7333], ["H", 0.2667, 0.2667, 0.0], ["H", 0.7333, 0.7333, 0.0]]}, "notes_on_the_results": {"doubts": ["The mean Hall coefficient's sign depends on the scattering: r²SCAN's for equal paths is the opposite of that for equal times, and so may be wrong.", "In r²SCAN its bands' parts of the mean Hall coefficient for equal paths nearly cancel, so unequal scattering could change even its sign."]}, "run_times": ["r²SCAN relaxation of the crystal, with a search for lower electronic states, in our DFT code (19 atoms): 56 s on 32 vCPUs (AMD EPYC).", "r²SCAN Fermi sheets at 295 K, with their orbits in a magnetic field, in our DFT code (19 atoms): 267 s on 16 vCPUs (Intel Xeon).", "r²SCAN Fermi sheets at 0 K, with their orbits in a magnetic field, in our DFT code, 2 runs (19 atoms): 33 to 108 s each on 16 vCPUs (Intel Xeon).", "PBEsol Fermi sheets at 295 K, with their orbits in a magnetic field, in our DFT code (19 atoms): 136 s on 16 vCPUs (AMD EPYC 9755).", "LAK Fermi sheets at 295 K, with their orbits in a magnetic field, in our DFT code (19 atoms): 91 s on 16 vCPUs (AMD EPYC).", "HSE06 Fermi sheets at 295 K, with their orbits in a magnetic field, in our DFT code (19 atoms): 137 s on 16 vCPUs (AMD EPYC).", "r²SCAN with spin–orbit coupling Fermi sheets at 295 K, with their orbits in a magnetic field, in our DFT code (19 atoms): 136 s on 16 vCPUs (Intel Xeon)."]}